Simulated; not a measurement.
{"formula": "Co2Fe3P6TeO24", "space_group": "P1", "property": "magnetic ground state among collinear orders", "method": {"name": "r²SCAN+U (U = 2.3 eV on Co and 2.5 eV on Fe)", "program": "dft", "known_error": "On oxides and halides with a U in our tests, it told rightly whether a magnet has a net moment or is an antiferromagnet in 158 of 184, missed measured ordered moments by 0.3 μB on average, and gave an order to 10 of 11 that really have none. Its competing phases and elements may have used any of our builds. Put on one zero, their energies agreed within 0.13 meV per atom in nine of ten, but about one magnetic run in fifty ended in another state."}, "notes": ["The moments are spins alone, and a site's is that within a sphere whose radius is about 0.4 of its atom's shortest bond.", "A label such as Co2 counts that element's sites, in the structure's order.", "The values with spin–orbit coupling rest on a further run, with no atom moved and the spins started along c. All the others leave it out.", "In our tests on oxides, the gap in r²SCAN with a U missed measured ones by 0.5 eV on average, and was about as often too wide as too narrow.", "With a U, an order of the d orbitals can distort a crystal far more than it really does."], "caution": "Some of these results are doubtful; see the notes after them.", "values": {"magnetic_order": "ferrimagnetic", "kind_of_order_is_decided_in_this_method": false, "net_moment_μB_per_formula_unit": 2.0, "magnetisation_T": 0.053, "site_moments_μB": {"Co2": 2.66, "Co1": 2.68, "Fe2": 4.02, "Fe1": -4.02, "Fe3": -4.03, "Te": 0.12, "O8": -0.06, "O24": -0.06, "O4": -0.06, "O18": 0.06, "O9": 0.06, "O13": 0.07, "O16": 0.13, "O11": 0.13, "O20": 0.13, "O3": 0.08, "O7": 0.08, "O12": 0.08, "O19": -0.07, "O15": -0.07, "O23": -0.07, "O10": 0.08, "O5": 0.08, "O14": 0.07, "O17": -0.03, "O22": -0.03, "O2": -0.03}, "with_spin_orbit": {"sizes_of_spin_moments_μB": {"Co": 2.67, "Fe": 4.02}, "net_spin_moment_μB_per_formula_unit": 2.0}, "without_it_on_the_same_k_points": {"sizes_of_spin_moments_μB": {"Co": 2.67, "Fe": 4.02}, "net_spin_moment_μB_per_formula_unit": 2.0}, "list_of_orders": [{"order": "the ground state's order (spins opposed in none of the Co2–Fe2 pairs at 2.89 Å, all of the Co1–Fe1 pairs at 2.99 Å and all of the Fe1–Fe2 pairs at 4.30 Å)", "energy_meV_per_magnetic_atom": -10.3}, {"order": "spins opposed in all of the Co2–Fe2 pairs at 2.89 Å, all of the Co1–Fe1 pairs at 2.99 Å and all of the Fe1–Fe2 pairs at 4.30 Å", "energy_meV_per_magnetic_atom": -9.5}, {"order": "spins opposed in none of the Co2–Fe2 pairs at 2.89 Å, none of the Co1–Fe1 pairs at 2.99 Å and all of the Fe1–Fe2 pairs at 4.30 Å", "energy_meV_per_magnetic_atom": -9.5}, {"order": "Co opposed to Fe (spins opposed in all of the Co2–Fe2 pairs at 2.89 Å, all of the Co1–Fe1 pairs at 2.99 Å and none of the Fe1–Fe2 pairs at 4.30 Å)", "energy_meV_per_magnetic_atom": -2.1}, {"order": "parallel spins", "energy_meV_per_magnetic_atom": 0}]}, "structure": {"cell": {"a": 8.452, "b": 8.47, "c": 8.471, "alpha": 61.25, "beta": 61.28, "gamma": 61.28}, "sites": [["Co", "1a", 0, 0, 0], ["Co", "1a", 0.4941, 0.496, 0.4991], ["Fe", "1a", 0.1462, 0.1459, 0.1457], ["Fe", "1a", 0.3566, 0.3551, 0.3546], ["Fe", "1a", 0.8542, 0.8534, 0.8538], ["P", "1a", 0.0533, 0.7534, 0.4428], ["P", "1a", 0.2463, 0.5487, 0.9585], ["P", "1a", 0.4442, 0.0536, 0.753], ["P", "1a", 0.5493, 0.9578, 0.2466], ["P", "1a", 0.7532, 0.4432, 0.0538], ["P", "1a", 0.9598, 0.2456, 0.5492], ["Te", "1a", 0.6471, 0.645, 0.6463], ["O", "1a", 0.0757, 0.907, 0.2465], ["O", "1a", 0.0933, 0.7452, 0.93], ["O", "1a", 0.1124, 0.3151, 0.5126], ["O", "1a", 0.1905, 0.3888, 0.9906], ["O", "1a", 0.2429, 0.5889, 0.4454], ["O", "1a", 0.2467, 0.077, 0.9053], ["O", "1a", 0.3144, 0.512, 0.112], ["O", "1a", 0.3898, 0.9906, 0.1893], ["O", "1a", 0.4165, 0.5589, 0.7565], ["O", "1a", 0.4476, 0.2419, 0.5871], ["O", "1a", 0.4601, 0.9006, 0.6876], ["O", "1a", 0.5117, 0.1111, 0.3151], ["O", "1a", 0.5585, 0.7556, 0.4165], ["O", "1a", 0.5876, 0.446, 0.2418], ["O", "1a", 0.6056, 0.988, 0.8234], ["O", "1a", 0.6882, 0.4567, 0.9014], ["O", "1a", 0.7468, 0.9296, 0.0941], ["O", "1a", 0.7564, 0.4142, 0.56], ["O", "1a", 0.822, 0.6061, 0.9862], ["O", "1a", 0.9024, 0.6864, 0.4561], ["O", "1a", 0.907, 0.2471, 0.0769], ["O", "1a", 0.9328, 0.0918, 0.7457], ["O", "1a", 0.9843, 0.8225, 0.6056], ["O", "1a", 0.9936, 0.189, 0.3893]], "relaxed_in": "r²SCAN+U (U = 2.3 eV on Co and 2.5 eV on Fe)", "starting_structure": "a calculated one from the Materials Project"}, "ground_state": {"method": "r²SCAN+U", "program": "dft", "energy_above_hull_meV_per_atom": 45}, "notes_on_the_results": {"notes": ["By their coarse meshes of k-points, the list's energies can be several meV off.", "The crystal's structure is within 0.1 Å of space group R3.", "The crystal's relaxation began in space group R3 with 36 atoms in the primitive cell, and didn't keep that symmetry.", "The magnetic order is undecided, since the lowest states are too close to rank with confidence. One of them has a net moment of 4.0 μB per formula unit, and the values are for another. Spins are parallel out to 2.89 Å, and opposed in all of the Co1–Fe1 pairs at 3.00 Å and in all of the Co1–Fe3 pairs at 3.00 Å.", "This is the lowest state found from 44 collinear starts. The list's distances and energies, per Co or Fe atom, are from rougher runs with fewer k-points, on the structure relaxed from parallel spins. With the two compared states relaxed and with the full k-points, this state lies 10.4 meV per Co or Fe atom below parallel spins. The list leaves out further states, from −8.8 up.", "The electrons with a U may settle in several states, and this is the lowest that a search found in this cell. The orbitals with a U have less symmetry than the starting structure, and the atoms were free to follow. A run that starts from free atoms' orbitals, with high parallel spins, ends instead in a metal. That lies 58 meV per atom above the lowest state that a search of the orbitals finds, with both on a starting guess that a learned potential had relaxed and DFT hadn't."]}}